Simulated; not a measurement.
{"formula": "PbO", "space_group": "Pnma", "property": "effective masses", "method": {"name": "r²SCAN+rVV10 without spin–orbit coupling or phonons, as the bare bands' conductivity masses, averaged over each edge's carriers at 300 K", "program": "The DFT code and BoltzTraP2 26.3.1", "known_error": "In our tests against HSE06 with spin–orbit coupling, r²SCAN's mean masses were 8% off for the electrons of 12 semiconductors and 13% off for the holes of nine, which were mostly too light."}, "notes": ["The layers lie in the bc plane.", "A carrier's mass is the harmonic mean over directions.", "The distance to the next band is the least at one k-point, among the states within 0.1 eV of the edge.", "Spin–orbit coupling on its heavy atoms can change the masses markedly.", "Coordinates of k are in the reciprocal axes of the conventional cell.", "The remaining notes are on the crystal's structure and ground state.", "The gap in r²SCAN+rVV10 is typically 20 to 30% too narrow, by our tests.", "With spin–orbit coupling a gap in r²SCAN+rVV10 is usually too narrow, so it needn't be nearer the real one than the gap without."], "caution": "The crystal's structure or ground state is in some doubt; see the notes after the results.", "values": {"electron_mass_mₑ": 0.32, "electron_masses_by_direction_mₑ": {"along c": 0.22, "along b": 0.35, "along a": 0.48}, "electron_mass_within_layers_mₑ": 0.27, "electron_density_of_states_mass_mₑ": 0.58, "effective_density_of_conduction_states_at_300_K_per_cm3": 1.1e+19, "conduction_bottom_at": "near k = (0, 0, 0.39)", "distance_to_the_next_conduction_band_eV": 0.82, "hole_mass_mₑ": 1.8, "hole_masses_by_direction_mₑ": {"along a": 1.2, "along c": 2.1, "along b": 2.6}, "hole_mass_within_layers_mₑ": 2.3, "hole_density_of_states_mass_mₑ": 1.9, "effective_density_of_valence_states_at_300_K_per_cm3": 6.4e+19, "valence_top_at": "Γ", "distance_to_the_next_valence_band_eV": 0.32}, "structure": {"cell": {"a": 12.053, "b": 3.495, "c": 3.567}, "sites": [["Pb", "4c", 0.1353, 0.25, 0.2416], ["O", "4c", 0.3175, 0.25, 0.1539]], "relaxed_in": "r²SCAN+rVV10", "starting_structure": "a calculated one from the Open Quantum Materials Database"}, "ground_state": {"method": "r²SCAN+rVV10", "program": "dft", "energy_above_hull_meV_per_atom": 35, "magnetic_order": "none"}, "notes_on_the_results": {"notes": ["The remaining notes are on the crystal's structure and ground state.", "The crystal lies 35 meV per atom above another structure of this formula, a measured one (COD 9012701) in space group P4/nmm."]}, "run_times": {"this_property": ["r²SCAN+rVV10 single point with band energies (8 atoms, 80 k-points, bands at 78 k-points): 13 s on 4 vCPUs (AMD EPYC).", "r²SCAN+rVV10 single point with band energies, 5 runs (8 atoms, 80 k-points): from 8 s (bands at 280 k-points) to 11 s (bands at 320 k-points) on 16 vCPUs (AMD EPYC), summing to 48 s.", "BoltzTraP2, band interpolation and Boltzmann transport (8 atoms, 3 bands, 709 irreducible k-points): 33 s on 4 vCPUs (AMD EPYC).", "Together these used 16 vCPU-minutes."]}}